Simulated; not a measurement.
{"capacitor": "A film of wurtzite AlN (0001), 8 cation planes thick, at the polar bulk's lattice, between C-ended TaC(111) electrodes", "model": "It's a periodic stack at 0 K, which starts as one domain with abrupt, coherent interfaces, though the search may move their outermost anions. One slab of the electrode joins the film's top to the next image's bottom, which shorts the capacitor. The cell's area is 8.3 Å², each plane has 1 of the film's cations, and the electrodes are strained onto it. Unless a change is named, the film starts stoichiometric, in whole bilayers. Polarisation is counted from the flat, layered form's, so it points to the metal-polar face.", "method": "Plane-wave PAW DFT in VASP 6.6.1 at 520 eV, with 16 irreducible k-points, Gaussian smearing of 0.15 eV and no spin. For each face the learned potential PET-MAD proposed structures, from a basin-hopping search of the registry and the outermost atoms' places, at one orientation of the electrode. The whole stack's atoms and its third cell vector were then relaxed in r²SCAN+rVV10, with PET-MAD proposing the steps. Every other method is a single point on that structure. A barrier is the distance from the Fermi level to the film's band edge, extrapolated to its outermost cations along the straight line of the electrostatic potential at its middle's atoms, whose slope is the field. In a polar (001) fluorite that line is fitted with a tail from each face, which falls to 31% a plane, so its field is the one that the middle would have without the faces' distortions. r²SCAN+rVV10's edges are those of a crystal that repeats the film's middle, on a Γ-centred mesh and without spin–orbit coupling. Each other method's edges are those, moved by its difference from r²SCAN+rVV10 in the bulk. r²SCAN+rVV10, PBEsol, LDA and RPBE, whose gaps are too small, are each self-consistent in the whole stack, as is TASK, whose gap is wider. The values with HSE06's edges keep r²SCAN+rVV10's potential and Fermi level in the stack. The polarisation is the Berry phase of the crystal that repeats the middle, and the displacement field adds the electrons' response to the film's field, by PBEsol's optical permittivity. A layer's offset is null where it lacks a fifth or more of the bulk's anions. A contact is a pair within 1.2 times the sum of its covalent radii, and isn't a bond where anions lie between two metals.", "known_errors": "These ideal interfaces miss our marks against measured ones, which are rough, oxidised and full of defects. Our 52 barriers with HSE06's edges are a mean of 0.6 eV (28%) off, counting three that we couldn't calculate as wholly wrong, and their changes between electrodes 0.47 eV (94%), with 71% of signs right. In GaN the Fermi level always came out too near the valence band, by up to 1.2 eV. In our own tests, HSE06 in the whole stack differed from its edges alone by a mean of 0.15 eV, and by up to 0.7 (25%). An electrode twice as thick moved two stacks' barriers by up to 0.07 eV (3%), and Quantum ESPRESSO matched VASP's PBEsol barriers to a mean of 0.01 eV (under 1%). The barriers' changes on switching also miss our mark. Eight are a mean of 0.7 eV (130%) from measured ones, which is worse than guessing no change. SrRuO₃'s screening length on BaTiO₃ is 2.1 and 3.4 times two measured ones. An electrode twice as thick moved two stacks' changes by 0.05 eV (14 and 10%). Faces of nearly the same energy can have very different barriers, and the search can miss a lower one. Between HfO₂, Hf₀.₅Zr₀.₅O₂ and ZrO₂ on one electrode, beyond the usual shift between those films, 30% of the barriers differed by over 0.25 eV (14% of their mean), and the worst by 2.5 eV, which can reverse the change on switching. So such a difference may come from the face that was found, and not from the film or electrode.", "numerical_checks": "The relaxation took 7 DFT points, and left a largest force of 0.026 eV/Å. A single point with spin ended with no moment over 0.05 µB. A finer k-mesh moves PBEsol's barriers by up to 0.042 eV (1.0% of its gap), and the voltage across the film from 1.568 to 1.584 V (by 1%).", "the_film's_bulk": {"lattice": "stress-free", "atoms_in_its_cell": 4, "that_cell's_r²SCAN+rVV10_edges_A": [3.101, 3.101, 4.968], "angles_deg": [90.0, 90.0, 120.0], "gaps_eV": {"r²SCAN+rVV10": 4.93, "PBEsol": 4.22, "LDA": 4.32, "RPBE": 4.34, "TASK": 6.01, "HSE06": 5.67}, "the_polar_phase's_r²SCAN+rVV10_polarisation_across_the_film_uC_per_cm2": 135.2, "its_PBEsol_optical_permittivity": 4.7}, "the_electrodes": {"crystal": "rock-salt TaC", "face": "C-ended TaC(111)", "r²SCAN+rVV10_bulk_a_b_c_A": [4.454, 4.454, 4.454], "principal_strains_to_fit_the_film_percent": [-1.5, -1.5], "atomic_planes": 7, "atoms_in_its_first_plane": {"C": 1}}, "on_switching": {"about": "The downward state is the upward one inverted. Each polarity has its own lowest interfaces, so these include any change in their bonding or registry, which a real electrode may not follow. The effective screening length is ε₀ times the barrier's change over the displacement field's, and is negative where that bonding outweighs the imperfect screening.", "either_electrode": {"electron_barrier_with_the_polarisation_pointing_away_less_towards_it_eV": {"r²SCAN+rVV10": -1.68, "PBEsol": -1.57, "LDA": -1.55, "RPBE": -1.6, "TASK": -1.86, "the_methods_agree_in_sign": "yes", "PBEsol_on_a_finer_k-mesh": -1.58}, "r²SCAN+rVV10_effective_screening_length_A": -0.052}}, "polarised_upwards": {"outcome": "It stays polar, with 103% of the bulk's polarisation across its middle.", "between_the_outermost_cation_planes_A": 17.45, "barriers_at_the_bottom_and_top_eV": {"HSE06's edges on r²SCAN+rVV10's line-up": {"for_electrons": [1.75, 3.43], "for_holes": [3.96, 2.28]}, "r²SCAN+rVV10": {"for_electrons": [1.66, 3.34], "for_holes": [3.31, 1.63]}, "PBEsol": {"for_electrons": [1.26, 2.83], "for_holes": [3.0, 1.44]}, "LDA": {"for_electrons": [1.36, 2.92], "for_holes": [3.0, 1.45]}, "RPBE": {"for_electrons": [1.32, 2.92], "for_holes": [3.06, 1.46]}, "TASK": {"for_electrons": [2.36, 4.22], "for_holes": [3.69, 1.83]}, "PBEsol_on_a_finer_k-mesh": {"for_electrons": [1.29, 2.87], "for_holes": [2.98, 1.39]}}, "upward_field_in_the_film_MV_per_cm": {"r²SCAN+rVV10": 9.6, "PBEsol": 9.0, "LDA": 8.9, "RPBE": 9.2, "TASK": 10.7}, "r²SCAN+rVV10_in_the_middle": {"upward_polarisation_of_its_structure_at_no_field_uC_per_cm2": 139.2, "upward_displacement_field_uC_per_cm2": 143.2, "strain_across_the_film_percent": 0.3}, "r²SCAN+rVV10_cation_planes_from_the_bottom": {"height_A": [0.0, 2.51, 5.0, 7.49, 9.98, 12.47, 14.96, 17.45], "cations'_offset_above_their_layer's_anions_A": [0.57, 0.62, 0.61, 0.61, 0.61, 0.61, 0.61, 0.61], "that_offset_in_the_bulk_A": [0.59, 0.59, 0.59, 0.59, 0.59, 0.59, 0.59, 0.59], "states_at_the_Fermi_level_per_eV_and_cation": [0.013, 0.00051, 3.6e-05, 6e-06, 5.9e-06, 4.4e-05, 0.00054, 0.0037], "cations'_mean_Bader_charge_e": [2.4, 2.39, 2.4, 2.4, 2.4, 2.4, 2.4, 2.38]}, "r²SCAN+rVV10_interfaces": {"bottom": {"outermost_cations_to_the_electrode's_first_plane_A": 2.03, "that_plane's_buckling_A": 0.0, "outermost_non-metals'_heights_beyond_those_cations_A": {"N": [0.57]}, "contacts_from_the_film_to_the_electrode": [{"pair": "N–C", "per_nm2": 12.0, "shortest_and_mean_A": [1.47, 1.47]}], "Bader_charge_of_the_electrode's_nearer_half_e_per_nm2": 2.25, "outermost_non-metals'_mean_Bader_charges_e": {"N": -1.98}, "search": "Of 192 structures relaxed on PET-MAD, no other was distinct and low enough to try in DFT."}, "top": {"outermost_cations_to_the_electrode's_first_plane_A": 1.99, "that_plane's_buckling_A": 0.0, "outermost_non-metals'_heights_beyond_those_cations_A": {"N": [-0.61]}, "contacts_from_the_film_to_the_electrode": [{"pair": "Al–C", "per_nm2": 12.0, "shortest_and_mean_A": [1.99, 1.99]}], "Bader_charge_of_the_electrode's_nearer_half_e_per_nm2": -7.26, "outermost_non-metals'_mean_Bader_charges_e": {"N": -2.38}, "search": "Of 192 structures relaxed on PET-MAD, no other was distinct and low enough to try in DFT."}}, "r²SCAN+rVV10_structure": {"formula": "Al8N8C4Ta3", "cell_A": [[3.101, 0.0, 0.0], [-1.55, 2.685, 0.0], [0.059, 1.833, 29.153]], "atoms_x_y_z_A": "C 3.05 0.01 -4.64; Ta 1.55 0.94 -3.37; C -0.17 1.74 -2.03; N -0.01 1.84 -0.57; Al -0.02 0.05 0.00; N -0.02 0.04 1.89; Al 1.53 0.94 2.51; N 1.53 0.94 4.39; Al -0.02 0.05 5.00; N -0.02 0.05 6.88; Al 1.53 0.94 7.49; N 1.53 0.94 9.37; Al -0.02 0.05 9.98; N -0.02 0.04 11.86; Al 1.53 0.94 12.47; N 1.54 0.94 14.35; Al -0.01 0.04 14.96; N -0.01 0.04 16.84; Al 1.54 0.94 17.45; C 1.54 0.95 19.45; Ta -0.01 1.84 20.49; C 0.00 0.06 21.92; Ta 1.51 0.93 23.21"}}, "run_times": ["r²SCAN+rVV10 relaxation of the film's bulk crystal in VASP (4 atoms): 126 s on 32 vCPUs (AMD EPYC).", "r²SCAN+rVV10, PBEsol, LDA, RPBE, TASK band edges of the film's bulk crystal in VASP (4 atoms): 22 s on 32 vCPUs (AMD EPYC).", "HSE06 band edges of the film's bulk crystal in VASP (4 atoms): 49 s on 32 vCPUs (AMD EPYC).", "r²SCAN+rVV10 Berry phases and PBEsol optical permittivity of the film's bulk crystal in VASP (4 atoms): 206 s on 32 vCPUs (Intel Xeon).", "r²SCAN+rVV10 relaxation of an electrode's bulk crystal in VASP (8 atoms): 668 s on 16 vCPUs (AMD EPYC).", "search for an interface's structure with the learned potential PET-MAD, 2 runs (15 atoms): 78 to 82 s each on 32 vCPUs (AMD EPYC).", "first relaxation of a capacitor with the learned potential PET-MAD (23 atoms): 13 s on 8 vCPUs (Intel Xeon).", "r²SCAN+rVV10 relaxation of a capacitor in VASP, with steps from PET-MAD (23 atoms): 340 s on 32 vCPUs (AMD EPYC).", "r²SCAN+rVV10 single point of a capacitor in VASP, with Bader charges by critic2 (23 atoms): 74 s on 32 vCPUs (AMD EPYC).", "PBEsol, LDA, RPBE single points of a capacitor in VASP (23 atoms): 64 s on 32 vCPUs (AMD EPYC).", "PBEsol single point of a capacitor in VASP (23 atoms): 102 s on 32 vCPUs (AMD EPYC).", "r²SCAN+rVV10 single point of a capacitor with spin in VASP (23 atoms): 192 s on 32 vCPUs (AMD EPYC).", "TASK single point of a capacitor in VASP (23 atoms): 70 s on 32 vCPUs (AMD EPYC).", "r²SCAN+rVV10 band edges and Berry phase of a crystal that repeats the film's middle in VASP (4 atoms): 43 s on 32 vCPUs (AMD EPYC)."]}